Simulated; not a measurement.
{"formula": "Ba3Y3MgSe8", "space_group": "R-3m", "property": "orbital make-up of the electronic states", "method": {"name": "r²SCAN+rVV10, with Löwdin's projections of the states", "program": "our DFT code", "known_error": "In our tests on 61 crystals, our DFT code and VASP agreed within 0.05 eV on a centre and 1 point on a share nine times in ten, but another choice of orbitals often changes a share by 10 to 60% of itself, and typically moves a centre by 0.1 eV, or by 0.3 for an early metal's d and 0.7 for a metal's p."}, "notes": ["Our DFT code projects the states on free atoms' orbitals, made orthogonal by Löwdin's method, and our own script averages over energy, so counts and shares are approximate.", "A shell's centre is the mean energy of the middle 80% of its filled states, over all its element's atoms, and its marks are the means around their 10% and 90% points. Its count includes its share of the bonds, so a formally empty shell has one too.", "Energies are from the Fermi level, and states are counted down to −17 eV. A shell may have gaps between its marks, so its centre is a mean and needn't be a level. Weight in a distant band can pull a mark far out, and the centre too.", "Densities of states are of both spins, and are converged to about 5%, except beside narrow peaks and in dips. Those at the Fermi level are averaged over about 0.1 eV, so beside a steep edge they take in its tail.", "The rest of the states lies in shells that aren't named, such as most elements' outer s, or in no orbital, as between the atoms. Most metals' empty p shells aren't projected on, so their neighbours' counts and shares take in part of that weight.", "The empty d shell of Ba is projected on for the shares, and not for the counts.", "The d shells of Ba and Y are wide enough to take in part of the neighbours' states, so their weight in the filled states and at the Fermi level can be too high.", "These states are calculated without spin–orbit coupling, which would split Ba 5p and Se 4p."], "structure": {"cell": {"a": 8.344, "c": 22.294}, "sites": [["Ba", "9d", 0.5, 0, 0.5], ["Y", "9e", 0.5, 0, 0], ["Mg", "3a", 0, 0, 0], ["Se", "6c", 0, 0, 0.2618], ["Se", "18h", 0.1648, 0.8352, 0.0693]], "relaxed_in": "r²SCAN+rVV10", "starting_structure": "a calculated one from the Alexandria database"}, "values": {"filled_shells": {"Ba 5p": {"electrons_per_atom": 6.0, "centre_eV": -14.4, "lower_mark_eV": -15.1, "upper_mark_eV": -13.3}, "Y 4d": {"electrons_per_atom": 1.8, "centre_eV": null, "lower_mark_eV": null, "upper_mark_eV": -1.6}, "Se 4p": {"electrons_per_atom": 5.1, "centre_eV": -3.74, "lower_mark_eV": -5.1, "upper_mark_eV": -2.5}}, "states_at_the_fermi_level_per_eV_per_atom": 0.21, "mean_states_per_eV_per_atom_in_ranges_from_the_fermi_level": {"−1.5 to 0 eV": 0.044, "−0.3 to 0 eV": 0.19, "0 to 0.3 eV": 0.25, "0 to 1.5 eV": 0.35}, "shares_at_the_fermi_level_percent": {"Y 4d": 46, "Ba 5d": 44, "Se 4p": 5, "the rest": 5}, "states_at_the_fermi_level_per_eV_per_atom_of_its_element": {"Ba 5d": 0.46, "Y 4d": 0.49, "Se 4p": 0.021}}, "ground_state": {"method": "r²SCAN+rVV10", "program": "our DFT code", "energy_above_hull_meV_per_atom": 77, "magnetic_order": "none"}, "notes_on_the_results": {"notes": ["Part of Y 4d lies far down, among the s bands, which pull its lower mark down to −12.4 eV, and can pull its centre too, which comes out at −4.62 eV, so neither is given as a value.", "Within 1.5 eV of the Fermi level the density of states, per eV and atom and averaged over about 0.1 eV, is highest (0.65) at the upper end of that range. Unaveraged, it is under 0.002, as in a gap or a very light band, from about −2.14 to −0.59 eV.", "The remaining notes are on the crystal's structure and ground state.", "The ground state's Fermi level lies about 0.6 eV above a gap of about 1.5 eV, with 1 electron between them for every 15 atoms."]}, "run_times": {"this_property": ["Our DFT code, r²SCAN+rVV10 single point with density of states, 2 runs (15 atoms, 5×5×5 k-mesh, 10×10×10 k-mesh for the density of states): 31 to 81 s each on 16 vCPUs.", "Of these, the runs added for the analysis of the shells (methods run: r²SCAN+rVV10) used 8.3 vCPU-minutes.", "Of these, the runs added for the analysis of the Fermi level (methods run: r²SCAN+rVV10) used 22 vCPU-minutes.", "A calculation may also rest on runs that weren't added for it."]}}